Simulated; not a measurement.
{"formula": "SrVO3", "space_group": "Cmcm", "property": "band gap", "method": {"name": "HSE06, without phonons or spin–orbit coupling", "program": "dft", "known_error": "In our tests on seven magnetic oxides of Ti or V, HSE06's gap was 0.9 to 2.2 eV wider than the measured one."}, "notes": ["The least direct gap is taken within one spin.", "Excitations within a partly filled d shell can absorb light far below this gap.", "Coordinates of k are in the reciprocal axes of the conventional cell.", "The remaining notes are on the crystal's structure and ground state.", "r²SCAN+U can choose the wrong magnetic order, or give one to a crystal that really has none.", "A U can give moments to a compound with one d electron that really has none, as it does the metal SrVO₃, and VO₂, whose ions really pair."], "caution": "The crystal's structure or ground state is in some doubt; see the notes after the results.", "structure": {"cell": {"a": 5.6, "b": 12.199, "c": 5.352}, "sites": [["Sr", "4c", 0, 0.1096, 0.25], ["V", "4c", 0, 0.4451, 0.25], ["O", "4c", 0, 0.3081, 0.25], ["O", "8e", 0.2802, 0, 0]], "relaxed_in": "r²SCAN+U (U = 1 eV on V)", "starting_structure": "a guess, made by putting other elements into another crystal's structure, and relaxing or resizing it with learned potentials"}, "values": {"band_gap_eV": 3.48, "gap_type": "indirect", "valence_top_at": "zone-boundary point k = (0.5, 0.5, 0.5)", "conduction_bottom_at": "Γ", "least_direct_gap_eV": 3.61, "least_direct_gap_at": "Γ", "sizes_of_the_largest_moments_within_atomic_spheres_μB": {"V": 0.73}}, "ground_state": {"method": "r²SCAN+U", "program": "dft", "energy_above_hull_meV_per_atom": 67, "band_gap_eV": 2.11, "magnetic_order": "ferromagnetic", "kind_of_order_is_decided_in_this_method": false}, "notes_on_the_results": {"notes": ["Both edges belong to the majority spin.", "The remaining notes are on the crystal's structure and ground state.", "The crystal lies 67 meV per atom above another structure of this formula, one built by analogy with a form of CaVO₃, in space group Cmmm.", "Another structure of this formula, a measured one (COD 1512117) in space group Pm-3m, lies 56 meV per atom below the crystal.", "The magnetic order is undecided, since the lowest states are too close to rank with confidence.", "The gap depends on the order: in r²SCAN+U and on the same k-points, another state, with opposed spins and no net moment, has a gap that is 0.06 eV wider."]}, "run_times": {"this_property": ["HSE06 single point with band energies (10 atoms, 36 k-points, bands at 5 k-points, spin-polarised): 15 s on 16 vCPUs (AMD EPYC)."]}}